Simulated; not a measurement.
{"formula": "Sc6ZrIn5", "space_group": "Immm", "property": "Bader charges", "method": {"name": "r²SCAN, with Bader's analysis of the density", "program": "our DFT code", "known_error": "In our tests on over 100 crystals, our DFT code's and VASP's mean charges of an element differed by 0.01 e in the median, and by about 0.3 e at most, in perchlorates, where our DFT code's match a calculation with all the electrons."}, "notes": ["Sites are numbered by element in the order of the structure's list, and are given only where an element's atoms differ by 0.05 e or more.", "A Bader charge is not an oxidation state: in a salt it's usually smaller, and in an alloy it also counts how the atoms share the space.", "Our own script averages the atoms' charges, and gives any maximum of the density on a bond between two like atoms of a non-metal or metalloid to those atoms.", "Electrons between the atoms, as in an electride, count as an atom's unless the density has a maximum there.", "The remaining notes are on the crystal's structure and ground state.", "r²SCAN can give a metal moments that are too large, or that the real one lacks, and can choose the wrong order."], "values": {"mean_charges_e": {"Sc": 1.27, "Zr": -0.18, "In": -1.49}, "charges_of_unlike_sites_e": {"In1": -1.39, "In2": -1.63, "In3": -1.39}, "mean_basin_volumes_Å3": {"Sc": 13.9, "Zr": 26.7, "In": 32.4}}, "structure": {"cell": {"a": 4.631, "b": 8.293, "c": 14.157}, "sites": [["Sc", "4g", 0, 0.2605, 0], ["Sc", "8l", 0, 0.2453, 0.3314], ["Zr", "2b", 0, 0.5, 0.5], ["In", "2c", 0.5, 0.5, 0], ["In", "4i", 0, 0, 0.1547], ["In", "4j", 0.5, 0, 0.3289]], "relaxed_in": "r²SCAN", "starting_structure": "a calculated one from the Alexandria database"}, "ground_state": {"method": "r²SCAN", "program": "our DFT code", "energy_above_hull_meV_per_atom": 51, "magnetic_order": "ferromagnetic"}, "run_times": {"this_property": ["Our DFT code, r²SCAN single point with Bader charges (12 atoms, 324 k-points, spin-polarised): 84 s on 16 vCPUs (AMD EPYC)."]}}